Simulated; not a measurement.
{"formula": "Zn2SnO4", "space_group": "P4_122", "property": "a dopant's or impurity's charge states, levels and formation energy", "of": {"defect": "Ir on Sn's site"}, "series": ["Guests on Sn's site in Zn2SnO4 (P4_122)", "Ir on Sn's site in different crystals"], "results": {"r²SCAN": {"method": {"name": "r²SCAN supercell at one k-point, searched from several starting structures in PBEsol, corrected for its size, and set against HSE06's band edges, with the energies of the states that are stable or nearly so from a larger supercell of 280 atoms", "program": "VASP 6.6.1 for the supercells and the alignment of the band edges, and our DFT code for the host's permittivities, gap in HSE06 and competing phases, with our own scripts for the search, the relaxations and the size correction", "known_error": "As it's run here, against 33 measured levels of 4d and 5d metals on a site (21 in Si or Ge), this method was 0.18 eV off on average, or 14% of the gap (35% at worst), and mostly too high, where guessing mid-gap is 26% off. Any that it didn't find in the gap (5) count as at its edge. That passed our mark. The tests of the method as it's run here weren't blind: the calculation, and our rules for which values count, were refined after results on those cases had been seen, though nothing was fitted to them. Formation energies were checked only for 8 interstitial 3d metals in Si, and were 0.43 eV (16%) from measured ones on average, and mostly too low.", "formation_energies": "They are VASP's, all lowered by 0.17 eV, which is our DFT code's difference from it on single points at a charge of +1, each with its own elements. That is because VASP's PAW files here are lighter. At a charge of −1 the shifted energy still lies about 0.17 eV below our DFT code's."}, "values": {"host_band_gap_in_HSE06_eV": 3.27, "stable_charges": [2, 1, 0, -1], "transition_levels": [{"charges": "+2/+1", "above_valence_band_eV": 0.91, "below_conduction_band_eV": 2.36}, {"charges": "+1/0", "above_valence_band_eV": 1.74, "below_conduction_band_eV": 1.53}, {"charges": "0/-1", "above_valence_band_eV": 2.91, "below_conduction_band_eV": 0.36}], "formation_energy_with_fermi_level_at_valence_band_top_eV": {"+2": -2.15, "+1": -1.23, "0": 0.5, "-1": 3.41}, "formation_energy_with_fermi_level_in_mid_gap_eV": 0.4, "growth_for_these_energies": {"favours_the_defect": "most", "chemical_potentials_from_elements_at_0_K_eV": {"Ir": 0.0, "Sn": -2.76}, "in_equilibrium_with": ["the phases into which the crystal would decompose, in its place", "solid IrO₂ from the Materials Project", "solid SnO₂ from the Materials Project"]}, "unpaired_electrons": {"+2": 3, "+1": 2, "0": 1, "-1": 0}}, "bader_charges": {"method": "Bader's partition of r²SCAN's density in our DFT code, on VASP's structures and spins, in units of e. They are usually much smaller than formal charges.", "by_the_cell's_charge": {"+2": {"guest": 2.17, "atom_that_it_replaces": 2.53, "nearest_neighbours": [{"element": "O", "count": 6, "mean_charge": -1.1, "in_the_perfect_crystal": -1.31}]}, "+1": {"guest": 1.99, "atom_that_it_replaces": 2.53, "nearest_neighbours": [{"element": "O", "count": 6, "mean_charge": -1.14, "in_the_perfect_crystal": -1.31}]}, "0": {"guest": 1.73, "atom_that_it_replaces": 2.53, "nearest_neighbours": [{"element": "O", "count": 6, "mean_charge": -1.18, "in_the_perfect_crystal": -1.31}]}, "−1": {"guest": 1.38, "atom_that_it_replaces": 2.53, "nearest_neighbours": [{"element": "O", "count": 6, "mean_charge": -1.21, "in_the_perfect_crystal": -1.31}]}}}, "second_code": {"method": "Our DFT code repeated the stable states in r²SCAN as single points on VASP's structures and spins, with its own PAW files and its own energies of the elements. It then searched each for a lower electronic state, with the spin free and the atoms held. The structures, the band edges, any change in a larger supercell and any hydrogen-like estimate are taken from the first calculation, so those aren't checked.", "levels_above_valence_band": {"(+2/+1)": {"VASP_eV": 0.91, "dft_eV": 1.0, "difference_as_percent_of_the_gap": 2.8}, "(+1/0)": {"VASP_eV": 1.74, "dft_eV": 1.82, "difference_as_percent_of_the_gap": 2.6}, "(0/−1)": {"VASP_eV": 2.91, "dft_eV": 3.0, "difference_as_percent_of_the_gap": 2.7}}, "formation_energy_from_the_elements_in_mid_gap": {"VASP_eV": 3.33, "dft_eV": 3.16, "difference_as_percent": -5.1}, "search_by_charge": {"+2": "It found no state more than 0.05 eV lower.", "+1": "It found no state more than 0.05 eV lower.", "0": "It found no state more than 0.05 eV lower.", "−1": "It found no state more than 0.05 eV lower."}}, "g0w0": {"method": "Our DFT code ran G₀W₀ from r²SCAN, without spin–orbit coupling, on the host's own cell, with a k-mesh of 3×3×2, and on the defect's closed shells, with the supercell's 112 sites and one k-point. A closed shell's quasiparticle gives the level with the atoms held, and our own code corrects that for the cell's size, taking its charge as a point. VASP's energy of the relaxation that follows is added where an electron leaves, and subtracted where one arrives. A level that takes several electrons at once is the mean of its steps. These levels weren't converged in the cell's size or checked against measurements, and a d or f level can depend strongly on the functional from which G₀W₀ starts.", "host's_gap_eV": 3.85, "levels": {"(0/−1)": {"r²SCAN's_level_as_percent_of_HSE06's_gap": 89, "G₀W₀'s_level_above_its_valence_band_eV": 3.36, "as_percent_of_its_gap": 87, "steps": [{"from_charge": -1, "to_charge": 0, "G₀W₀'s_level_with_the_atoms_held_eV": 2.52, "r²SCAN's_relaxation_energy_eV": 0.85, "change_in_a_larger_supercell_eV": -0.01}]}}}}, "HSE06": {"method": {"name": "HSE06 supercell at one k-point, with the atoms relaxed from where r²SCAN left them after a search in PBEsol, and corrected for its size, with r²SCAN's changes of energy in a larger supercell of 280 atoms", "program": "Our DFT code, after the semilocal runs in VASP 6.6.1, with our own scripts for the search, the relaxations and the size correction", "known_error": "As it's run here, against 33 measured levels of 4d and 5d metals on a site (21 in Si or Ge), this method was 0.12 eV off on average, or 10% of the gap (32% at worst), and mostly too high, where guessing mid-gap is 26% off. Any that it didn't find in the gap (6) count as at its edge. That passed our mark. The tests of the method as it's run here weren't blind: the calculation, and our rules for which values count, were refined after results on those cases had been seen, though nothing was fitted to them."}, "values": {"host_band_gap_eV": 3.31, "stable_charges": [2, 1, 0, -1], "transition_levels": [{"charges": "+2/+1", "above_valence_band_eV": 0.59, "below_conduction_band_eV": 2.72}, {"charges": "+1/0", "above_valence_band_eV": 1.54, "below_conduction_band_eV": 1.78}, {"charges": "0/-1", "above_valence_band_eV": 2.85, "below_conduction_band_eV": 0.46}], "capture_of_a_carrier": {"charge_before": 1, "captures": "electron", "zero_phonon_line_eV": 1.78, "relaxation_energy_eV": 0.75, "mean_phonon_energy_meV": 70, "huang_rhys_factor": 10.7, "classical_barrier_to_nonradiative_capture_eV": 0.36, "emission_peak_if_radiative_eV": 1.03, "emission_width_at_300_K_eV": 0.57}}}, "DD-RSH-CAM": {"method": {"name": "DD-RSH-CAM supercell at one k-point, with the atoms relaxed from where r²SCAN left them after a search in PBEsol, and corrected for its size, with r²SCAN's changes of energy in a larger supercell of 280 atoms", "program": "Our DFT code, after the semilocal runs in VASP 6.6.1, with our own scripts for the search, the relaxations and the size correction", "known_error": "As it's run here, against 31 measured levels of 4d and 5d metals on a site (21 in Si or Ge), this method was 0.17 eV off on average, or 13% of the gap (32% at worst), and mostly too high, where guessing mid-gap is 25% off. Any that it didn't find in the gap (6) count as at its edge. That passed our mark. It gave no value for 2 more. The tests of the method as it's run here weren't blind: the calculation, and our rules for which values count, were refined after results on those cases had been seen, though nothing was fitted to them."}, "values": {"host_band_gap_eV": 4.78, "stable_charges": [2, 1, 0, -1], "transition_levels": [{"charges": "+2/+1", "above_valence_band_eV": 1.42, "below_conduction_band_eV": 3.36}, {"charges": "+1/0", "above_valence_band_eV": 2.44, "below_conduction_band_eV": 2.34}, {"charges": "0/-1", "above_valence_band_eV": 3.79, "below_conduction_band_eV": 0.99}], "capture_of_a_carrier": {"charge_before": 0, "captures": "hole", "zero_phonon_line_eV": 2.44, "relaxation_energy_eV": 0.86, "mean_phonon_energy_meV": 68, "huang_rhys_factor": 12.7, "classical_barrier_to_nonradiative_capture_eV": 0.72, "emission_peak_if_radiative_eV": 1.58, "emission_width_at_300_K_eV": 0.61}}}}, "formation_energy_from_the_elements_in_mid_gap": {"about": "The guest comes from its element at 0 K, and any atom that it replaces returns to its own, so no compound limits their chemical potentials. The Fermi level is in the middle of HSE06's gap, and each method has its own lowest charge there. The elements have r²SCAN's structures and magnetic orders in each method, but for weak moments and moves worth under 0.05 eV, and any change that r²SCAN found in a larger supercell is added in each. Unless it's noted otherwise, the r²SCAN and rev-vdW-DF2 values are VASP's, shifted by our DFT code's difference from it on single points in r²SCAN. The HSE06 value comes from the same code and supercells as its levels, with no dispersion forces. The rev-vdW-DF2 value comes from single points in VASP on r²SCAN's structures and spins, at each charge within 0.5 eV of the lowest in r²SCAN. HSE06's and rev-vdW-DF2's formation energies haven't been checked against measurements. The charge in mid-gap is +1 in r²SCAN, 0 in HSE06, +1 in rev-vdW-DF2. HSE06's value rests on elemental Ir, and a hybrid is poorly suited to a metal with partly filled d bands.", "r²SCAN": {"program": "VASP, shifted towards our DFT code", "charge": 1, "energy_eV": 3.16}, "HSE06": {"program": "our DFT code", "charge": 0, "energy_eV": 3.02, "by_charge_with_fermi_level_at_valence_band_top_eV": {"+2": 0.9, "+1": 1.49, "0": 3.02, "−1": 5.88}}, "rev-vdW-DF2": {"program": "VASP, shifted towards our DFT code", "charge": 1, "energy_eV": 2.95}, "agreement": {"on_the_sign": "they agree", "spread_eV": 0.21, "spread_as_percent_of_the_mean_size": 7}}, "explaining_quantities": {"about": "These are for the first supercell, and the charges that came out stable, except those whose energy is only an estimate. Each functional relaxes from the last one's structure, and stops once it's predicted to gain under 8 meV more (16 in r²SCAN, after its first step), so distances may be a few hundredths of an Å off its own minimum, or still the last one's. One k-point can split bonds that should be equal, by as much as 6% for a soft centre in a narrow gap, and so a splitting of that size doesn't show a real distortion. A guest's move off its site may be false too. Orbitals are Kohn–Sham ones at the supercell's one k-point, which misses the band edges, and count from that functional's own valence-band top with no correction for the cell's charge, so they aren't transition levels. The nearest atoms needn't all be bonded.", "host_band_edges_on_r²SCAN's_structure_with_the_mean_potentials_aligned": {"r²SCAN": {"valence_band_top_eV": 0.0, "conduction_band_bottom_eV": 2.01}, "HSE06": {"valence_band_top_eV": -0.96, "conduction_band_bottom_eV": 2.31}}, "host_static_permittivity_in_r²SCAN_principal_values": [10.9, 10.9, 10.9], "r²SCAN": {"moments_and_shares": "within VASP's atomic spheres", "nearest_atoms_of_the_replaced_atom_Å": {"O": [2.04, 2.04, 2.08, 2.08, 2.11, 2.11]}, "by_charge": {"+2": {"nearest_atoms_Å": {"O": [1.92, 1.92, 1.98, 1.98, 2.01, 2.01]}, "guest_off_its_site_Å": 0.02, "largest_move_of_a_host_atom_Å": 0.14, "the_cell's_moment_μB": 3, "moment_on_the_guest_μB": 1.43, "highest_filled_orbital": {"eV": -0.07, "percent_on_the_guest": 0}, "lowest_empty_orbital": {"eV": 0.35, "percent_on_the_guest": 47}}, "+1": {"nearest_atoms_Å": {"O": [1.96, 1.96, 2.02, 2.02, 2.02, 2.03]}, "guest_off_its_site_Å": 0.04, "largest_move_of_a_host_atom_Å": 0.11, "the_cell's_moment_μB": 2, "moment_on_the_guest_μB": 1.14, "highest_filled_orbital": {"eV": 0.38, "percent_on_the_guest": 48}, "lowest_empty_orbital": {"eV": 0.84, "percent_on_the_guest": 60}}, "0": {"nearest_atoms_Å": {"O": [2.01, 2.01, 2.04, 2.05, 2.08, 2.08]}, "guest_off_its_site_Å": 0.06, "largest_move_of_a_host_atom_Å": 0.07, "the_cell's_moment_μB": 1, "moment_on_the_guest_μB": 0.69, "highest_filled_orbital": {"eV": 0.94, "percent_on_the_guest": 64}, "lowest_empty_orbital": {"eV": 1.64, "percent_on_the_guest": 69}}, "-1": {"nearest_atoms_Å": {"O": [2.07, 2.07, 2.08, 2.09, 2.1, 2.1]}, "guest_off_its_site_Å": 0.07, "largest_move_of_a_host_atom_Å": 0.06, "the_cell's_moment_μB": 0, "highest_filled_orbital": {"eV": 1.97, "percent_on_the_guest": 75}, "lowest_empty_orbital": {"eV": 2.81, "percent_on_the_guest": 1}}}}, "HSE06": {"moments_and_shares": "Hirshfeld's and Voronoi's, in our DFT code", "nearest_atoms_of_the_replaced_atom_Å": {"O": [2.03, 2.03, 2.07, 2.07, 2.1, 2.1]}, "by_charge": {"+2": {"nearest_atoms_Å": {"O": [1.87, 1.87, 1.94, 1.94, 1.98, 1.98]}, "guest_off_its_site_Å": 0.02, "largest_move_of_a_host_atom_Å": 0.19, "the_cell's_moment_μB": 3, "moment_on_the_guest_μB": 1.57, "highest_filled_orbital": {"eV": -0.06, "percent_on_the_guest": 0}, "lowest_empty_orbital": {"eV": 1.55, "percent_on_the_guest": 46}}, "+1": {"nearest_atoms_Å": {"O": [1.91, 1.93, 1.98, 1.99, 1.99, 2.0]}, "guest_off_its_site_Å": 0.03, "largest_move_of_a_host_atom_Å": 0.14, "the_cell's_moment_μB": 2, "moment_on_the_guest_μB": 1.24, "highest_filled_orbital": {"eV": 0.51, "percent_on_the_guest": 39}, "lowest_empty_orbital": {"eV": 2.25, "percent_on_the_guest": 55}}, "0": {"nearest_atoms_Å": {"O": [1.98, 1.98, 2.01, 2.01, 2.04, 2.04]}, "guest_off_its_site_Å": 0.06, "largest_move_of_a_host_atom_Å": 0.09, "the_cell's_moment_μB": 1, "moment_on_the_guest_μB": 0.71, "highest_filled_orbital": {"eV": 1.14, "percent_on_the_guest": 53}, "lowest_empty_orbital": {"eV": 3.29, "percent_on_the_guest": 63}}, "-1": {"nearest_atoms_Å": {"O": [2.05, 2.05, 2.06, 2.07, 2.08, 2.08]}, "guest_off_its_site_Å": 0.06, "largest_move_of_a_host_atom_Å": 0.06, "the_cell's_moment_μB": 0, "highest_filled_orbital": {"eV": 2.19, "percent_on_the_guest": 64}, "lowest_empty_orbital": {"eV": 4.12, "percent_on_the_guest": 0}}}}, "DD-RSH-CAM": {"moments_and_shares": "Hirshfeld's and Voronoi's, in our DFT code", "nearest_atoms_of_the_replaced_atom_Å": {"O": [2.01, 2.02, 2.06, 2.06, 2.09, 2.09]}, "by_charge": {"+2": {"nearest_atoms_Å": {"O": [1.84, 1.84, 1.94, 1.94, 1.96, 1.97]}, "guest_off_its_site_Å": 0.01, "largest_move_of_a_host_atom_Å": 0.21, "the_cell's_moment_μB": 3, "moment_on_the_guest_μB": 1.68, "highest_filled_orbital": {"eV": -0.04, "percent_on_the_guest": 0}, "lowest_empty_orbital": {"eV": 3.25, "percent_on_the_guest": 48}}, "+1": {"nearest_atoms_Å": {"O": [1.86, 1.95, 1.96, 1.98, 2.0, 2.0]}, "guest_off_its_site_Å": 0.03, "largest_move_of_a_host_atom_Å": 0.19, "the_cell's_moment_μB": 2, "moment_on_the_guest_μB": 1.32, "highest_filled_orbital": {"eV": 0.54, "percent_on_the_guest": 39}, "lowest_empty_orbital": {"eV": 3.98, "percent_on_the_guest": 57}}, "0": {"nearest_atoms_Å": {"O": [1.97, 1.97, 2.01, 2.01, 2.04, 2.04]}, "guest_off_its_site_Å": 0.05, "largest_move_of_a_host_atom_Å": 0.08, "the_cell's_moment_μB": 1, "moment_on_the_guest_μB": 0.77, "highest_filled_orbital": {"eV": 1.22, "percent_on_the_guest": 52}, "lowest_empty_orbital": {"eV": 5.04, "percent_on_the_guest": 65}}, "-1": {"nearest_atoms_Å": {"O": [2.05, 2.05, 2.06, 2.06, 2.08, 2.08]}, "guest_off_its_site_Å": 0.06, "largest_move_of_a_host_atom_Å": 0.06, "the_cell's_moment_μB": 0, "highest_filled_orbital": {"eV": 2.26, "percent_on_the_guest": 63}, "lowest_empty_orbital": {"eV": 5.62, "percent_on_the_guest": 0}}}}}, "structure": {"host": {"relaxed_in": "r²SCAN", "relaxed_by": "our DFT code", "cell": {"a": 6.133, "c": 8.615}, "sites": [["Zn", "4a", 0, 0.225, 0], ["Zn", "4c", 0.2538, 0.2538, 0.375], ["Sn", "4b", 0.5, 0.2339, 0], ["O", "8d", 0.0103, 0.2554, 0.7561], ["O", "8d", 0.2574, 0.4776, 0.9901]], "starting_structure": "a calculated one from the Alexandria database"}, "defect_in_r²SCAN": {"supercell_vectors_Å": [[6.133, 6.133, -8.615], [6.133, -6.133, -8.615], [-6.133, 6.133, -8.615]], "the_16_nearest_atoms_from_the_guest_by_charge_Å": {"+2": [["O", 1.4, -1.32, 0.0], ["O", -1.4, -1.32, 0.0], ["O", -0.09, 0.13, -1.97], ["O", 0.09, 0.13, 1.97], ["O", -1.41, 1.43, -0.07], ["O", 1.41, 1.43, 0.07], ["Zn", -3.11, -0.06, 0.0], ["Zn", 3.11, -0.06, 0.0], ["Zn", -1.7, -1.47, -2.2], ["Zn", 1.7, -1.47, 2.2], ["Sn", -1.64, 1.63, -2.16], ["Sn", 1.64, 1.63, 2.17], ["Zn", 1.49, -3.05, -1.12], ["Zn", -1.49, -3.05, 1.12], ["Zn", 1.56, 0.1, -3.25], ["O", -2.96, 0.09, -2.06]], "+1": [["O", 1.4, -1.36, 0.02], ["O", -1.41, -1.37, -0.04], ["O", 0.11, 0.12, 2.01], ["O", -0.11, 0.11, -2.02], ["O", -1.42, 1.44, -0.08], ["O", 1.42, 1.44, 0.07], ["Zn", -3.08, -0.1, 0.0], ["Zn", 3.08, -0.1, 0.0], ["Zn", 1.67, -1.48, 2.17], ["Zn", -1.67, -1.48, -2.18], ["Sn", 1.63, 1.6, 2.15], ["Sn", -1.63, 1.6, -2.17], ["Zn", -1.49, -3.04, 1.09], ["Zn", 1.49, -3.04, -1.1], ["Zn", -1.53, 0.1, 3.23], ["Zn", 1.53, 0.1, -3.23]], "0": [["O", 1.44, -1.39, 0.06], ["O", -1.44, -1.39, -0.06], ["O", 1.44, 1.44, 0.09], ["O", -1.45, 1.45, -0.08], ["O", 0.16, 0.06, 2.07], ["O", -0.16, 0.06, -2.07], ["Zn", -3.06, -0.12, 0.0], ["Zn", 3.06, -0.12, 0.01], ["Zn", -1.66, -1.48, -2.15], ["Zn", 1.65, -1.48, 2.15], ["Sn", -1.63, 1.56, -2.16], ["Sn", 1.62, 1.56, 2.16], ["Zn", 1.49, -3.02, -1.07], ["Zn", -1.49, -3.02, 1.07], ["Zn", 1.5, 0.07, -3.21], ["Zn", -1.5, 0.07, 3.21]], "-1": [["O", -1.49, -1.43, -0.07], ["O", 1.49, -1.43, 0.09], ["O", -0.17, 0.05, -2.07], ["O", 0.17, 0.05, 2.08], ["O", -1.52, 1.44, -0.08], ["O", 1.53, 1.44, 0.1], ["Zn", -3.01, -0.12, 0.02], ["Zn", 3.01, -0.12, -0.01], ["Zn", -1.64, -1.49, -2.11], ["Zn", 1.65, -1.49, 2.12], ["Sn", -1.62, 1.55, -2.13], ["Sn", 1.63, 1.55, 2.15], ["Zn", 1.48, -3.01, -1.04], ["Zn", 1.48, 0.06, -3.18], ["Zn", -1.48, -3.01, 1.06], ["Zn", -1.47, 0.06, 3.2]]}}}, "notes": {"on all the methods": ["Charges from +3 to −3 were calculated, in a supercell of 112 atoms whose images lie 12.2 Å apart. There, at one mean-value k-point, away from Γ, VASP relaxed 60 defect structures with PBEsol, and then, with r²SCAN, the best at each charge that the defect held. A relaxation stops, often at its first step in the second functional, once it is predicted to gain under 4 meV more in the first or 8 meV in the second (16 after its first step), and that gain is counted. One that runs out of steps may have up to 50 meV left. The size correction (after Kumagai and Oba) uses a static permittivity of 10.9. Of the structures in PBEsol, 16 began from random distortions, at charges of +2, +1, 0 and −1. Where PBEsol left other forms near the best there, the lowest few were relaxed in r²SCAN too. That stage found no clearly lower state that is counted.", "Only the nearest neighbours are listed, so longer bonds may be left out.", "Every value leaves out spin–orbit coupling, which in r²SCAN hardly changes the host's gap. It is strong in the 5d shell of Ir, so any level or spin that involves that shell is less sure.", "The host was relaxed with its symmetry kept. On a coarser k-mesh that both codes took, VASP's gap with the supercell's PAW files differs from our DFT code's in HSE06 by −0.052 eV (−1.6%), and in DD-RSH-CAM by −0.070 eV (−1.5%). The conduction-band bottom is set by our DFT code's gap, so depths below it from VASP's cells would change by as much against VASP's own.", "DD-RSH-CAM's share of exact exchange comes from the electronic permittivity in r²SCAN, and wasn't made self-consistent. Fitted to the screening in the random-phase approximation on r²SCAN's bands, its inverse range is 1.46 Å⁻¹.", "The search can still miss a lower structure. In 91 settled defects of a random sample, twelve further random starting structures at each charge that they held lowered the least energy at some Fermi level by over 0.1 eV in 11, in r²SCAN's first supercell. The median of those falls was 0.4 eV (17% of the gap), and the largest 1.9 eV. Counting unstable charges too, 27 of 424 states fell by over 0.1 eV. This record's values include no such further random structures.", "To scale any error here, 0.1 eV is 3.1% of this crystal's gap in HSE06. The tests and other runs of ours that the methods' notes cite mostly used earlier builds of the programs."], "on r²SCAN": ["Aligned by the mean electrostatic potential, HSE06's valence-band top lies 0.96 eV below r²SCAN's, and its conduction-band bottom 0.30 eV above r²SCAN's, whose gap is 2.01 eV with the supercell's settings. Unless it is said below, a deep level stays put while those edges move, so its depth changes by that edge's shift.", "With r²SCAN, VASP also relaxed the states that are stable or nearly so in a larger supercell, of 280 atoms whose images lie 16.2 Å apart, and corrected them likewise. That changed their energies by +0.01 eV at +2, −0.01 eV at +1, +0.01 eV at 0 and 0.00 eV at −1. The results include those changes, while the structures and the relaxation that follows a capture are the first cell's. Any other charge takes the change of the nearest one that was repeated. Counting from the valence-band top, the first cell alone gave (+2/+1) at 0.93 eV; (+1/0) at 1.72 eV; (0/−1) at 2.91 eV.", "At a charge of −1, it has 6 O at 2.07 to 2.10 Å, where Sn had 6 O at 2.03 to 2.11 Å. At a charge of 0, with one unpaired electron and 70% of the atoms' spin on one Ir, it has 6 O at 2.01 to 2.08 Å, where Sn had 6 O at 2.03 to 2.11 Å. At a charge of +1, with two unpaired electrons and 61% of the atoms' spin on one Ir, it has 6 O at 1.96 to 2.03 Å, where Sn had 6 O at 2.03 to 2.11 Å. At a charge of +2, with three unpaired electrons and 51% of the atoms' spin on one Ir, it has 6 O at 1.92 to 2.01 Å, where Sn had 6 O at 2.03 to 2.11 Å.", "These energies put the crystal 7 meV per atom above its competing phases of other formulas, which is within the functional's error, so it is taken as level with them, which narrows the chemical potentials' range or fixes them.", "Of that relaxation, 0.27 eV is the correction for the cell's size, mostly for the ions' polarisation beyond it. The motion and its forces are only those within the cell. By the forces that set off that motion, the phonons' mean energy is 64 meV, and so the Huang–Rhys factor is 9.9. That makes the band 0.47 eV wide at half its height in the cold, and 0.51 eV at 300 K. The two states' parabolas cross 0.49 eV up, which is the classical barrier to capture without light. Any error in HSE06's gap passes into these energies. Stiff modes rule the phonons' mean energy, so the Huang–Rhys factor is a lower bound. This isn't the light of a transition within Ir's own d or f shells, which wasn't calculated. The hole is taken from its band's edge, though by this method it first traps itself in this crystal, by 0.42 eV, which would lower the zero-phonon line by as much. In our tests of an earlier version of this method in GaN, emission peaks were 0.15 to 0.9 eV too low, or 4 to 26% of its gap.", "Where Ir has a partly filled d or f shell, its levels are less sure, since r²SCAN misplaces such a shell.", "O₂ is taken as no richer than at 1000 K and 1 bar, and all else is at 0 K. With the Fermi level less than 1.23 eV above the valence-band top its energy is below zero, so it would form until it had pushed the Fermi level back.", "The level (+2/+1) lies inside r²SCAN's own valence band, and would leave the gap if it moved with that edge to HSE06's. HSE06 often makes so wide a gap too narrow, by a few tenths of an eV or, in the widest, by over 2 eV, so levels may lie further from one edge or both than is given, and one just inside the true gap may be missed. The edges' error also passes into the formation energies of charged states, and of those with a shallow or localised carrier.", "The chemical potentials rest on energies at 0 K in r²SCAN, by our DFT code, of the elements, the host and any competing phases, each relaxed within its symmetry and searched for lower magnetic states in small cells. Those phases were picked from lists of known and predicted crystals by earlier calculations and learned potentials' estimates, so one may have been missed. Unmeasured cells that seem to be only the host with a little of the guest weren't counted.", "The formation energy depends only on the difference between the two chemical potentials, and other pairs may give the same."], "on HSE06": ["Our DFT code then relaxed the perfect cell and four of the defect's structures in HSE06, on the same lattice. The perfect cell's atoms moved by up to 0.02 Å, which gained 0.13 eV, and the defect's structures were given the same moves beforehand. The valence-band top and the gap of 3.31 eV are HSE06's by our DFT code for the crystal's own cell, whose atoms were relaxed likewise, but on a k-mesh and with its symmetry kept. That widened the gap by 0.04 eV.", "At each structure's end our DFT code searched for a lower electronic state, with the net spin free. The atoms were held in that search, so it can miss a state that is lower only once they have moved. For the states that count it found none more than 0.03 eV lower.", "With r²SCAN, VASP also relaxed the states that are stable or nearly so in a larger supercell, of 280 atoms whose images lie 16.2 Å apart, and corrected them likewise. That changed their energies by +0.01 eV at +2, −0.01 eV at +1, +0.01 eV at 0 and 0.00 eV at −1. HSE06 wasn't run in that cell, and its energies at those charges are given the same changes. Any other charge takes the change of the nearest one that was repeated.", "As the Fermi level rises through the gap, the defect's charge goes from +2 to +1, then 0, then −1. (+2/+1) lies 0.59 eV above the valence-band top and 2.72 eV below the conduction-band bottom. (+1/0) lies 1.54 eV above the valence-band top and 1.78 eV below the conduction-band bottom. (0/−1) lies 2.85 eV above the valence-band top and 0.46 eV below the conduction-band bottom.", "At a charge of −1, it has 6 O at 2.05 to 2.08 Å, where Sn had 6 O at 2.02 to 2.10 Å. At a charge of 0, with one unpaired electron and 71% of the atoms' spin on one Ir, it has 6 O at 1.98 to 2.04 Å, where Sn had 6 O at 2.02 to 2.10 Å. At a charge of +1, with two unpaired electrons and 62% of the atoms' spin on one Ir, it has 6 O at 1.91 to 2.00 Å, where Sn had 6 O at 2.02 to 2.10 Å. At a charge of +2, with three unpaired electrons and 52% of the atoms' spin on one Ir, it has 6 O at 1.87 to 1.98 Å, where Sn had 6 O at 2.02 to 2.10 Å.", "The defect's own relaxation in HSE06 gained 0.13 eV at +2, 0.07 eV at +1, 0.05 eV at 0 and 0.01 eV at −1.", "At a charge of +1 the defect can capture an electron from the conduction-band bottom, which frees 1.78 eV. The atoms then move, by 1.5 amu^½ Å in mass-weighted distance, and give 0.75 eV to phonons, so the emission peaks at 1.03 eV. Of that relaxation, 0.29 eV is the correction for the cell's size, mostly for the ions' polarisation beyond it. The motion and its forces are only those within the cell. By the forces that set off that motion, the phonons' mean energy is 70 meV, and so the Huang–Rhys factor is 11. That makes the band 0.54 eV wide at half its height in the cold, and 0.57 eV at 300 K. The two states' parabolas cross 0.36 eV up, which is the classical barrier to capture without light. Any error in HSE06's gap passes into these energies. Stiff modes rule the phonons' mean energy, so the Huang–Rhys factor is a lower bound. This isn't the light of a transition within Ir's own d or f shells, which wasn't calculated. This hybrid's light, as it's calculated here, wasn't checked against measurement.", "Where Ir has a partly filled d or f shell, its levels are less sure, since its starting structures and spins come from semilocal functionals, and a hybrid too can misplace such a shell.", "HSE06 often makes so wide a gap too narrow, by a few tenths of an eV or, in the widest, by over 2 eV, so levels may lie further from one edge or both than is given, and one just inside the true gap may be missed.", "The search can miss holes that are trapped on separate anions, and the hybrid was given a further start for them only where its notes say so, on one choice of atoms. So a state with several holes may lie lower than any here, by some tenths of an eV or more, which would move or add levels on the valence band's side."], "on DD-RSH-CAM": ["Our DFT code then relaxed the perfect cell and four of the defect's structures in DD-RSH-CAM, on the same lattice. The perfect cell's atoms moved by up to 0.04 Å, which gained 0.55 eV, and the defect's structures were given the same moves beforehand. The valence-band top and the gap of 4.78 eV are DD-RSH-CAM's by our DFT code for the crystal's own cell, whose atoms were relaxed likewise, but on a k-mesh and with its symmetry kept. That widened the gap by 0.08 eV. DD-RSH-CAM's share of exact exchange falls from 100% at short range to 24% at long range, which is the inverse of the crystal's electronic permittivity, and is half way between at 0.3 Å.", "At each structure's end our DFT code searched for a lower electronic state, with the net spin free. The atoms were held in that search, so it can miss a state that is lower only once they have moved. For the states that count it found none more than 0.03 eV lower.", "With r²SCAN, VASP also relaxed the states that are stable or nearly so in a larger supercell, of 280 atoms whose images lie 16.2 Å apart, and corrected them likewise. That changed their energies by +0.01 eV at +2, −0.01 eV at +1, +0.01 eV at 0 and 0.00 eV at −1. DD-RSH-CAM wasn't run in that cell, and its energies at those charges are given the same changes. Any other charge takes the change of the nearest one that was repeated.", "As the Fermi level rises through the gap, the defect's charge goes from +2 to +1, then 0, then −1. (+2/+1) lies 1.42 eV above the valence-band top and 3.36 eV below the conduction-band bottom. (+1/0) lies 2.44 eV above the valence-band top and 2.34 eV below the conduction-band bottom. (0/−1) lies 3.79 eV above the valence-band top and 0.99 eV below the conduction-band bottom.", "That puts (+2/+1) 2.36 eV, (+1/0) 1.53 eV and (0/−1) 0.36 eV below HSE06's conduction-band bottom.", "At a charge of −1, it has 6 O at 2.05 to 2.08 Å, where Sn had 6 O at 2.01 to 2.09 Å. At a charge of 0, with one unpaired electron and 75% of the atoms' spin on one Ir, it has 6 O at 1.97 to 2.04 Å, where Sn had 6 O at 2.01 to 2.09 Å. At a charge of +1, with two unpaired electrons and 66% of the atoms' spin on one Ir, it has 6 O at 1.86 to 2.00 Å, where Sn had 6 O at 2.01 to 2.09 Å. At a charge of +2, with three unpaired electrons and 56% of the atoms' spin on one Ir, it has 6 O at 1.84 to 1.97 Å, where Sn had 6 O at 2.01 to 2.09 Å.", "The defect's own relaxation in DD-RSH-CAM gained 0.24 eV at +2, 0.12 eV at +1, 0.04 eV at 0 and 0.01 eV at −1.", "At a charge of 0 the defect can capture a hole from the valence-band top, which frees 2.44 eV. The atoms then move, by 1.9 amu^½ Å in mass-weighted distance, and give 0.86 eV to phonons, so the emission peaks at 1.58 eV. Of that relaxation, 0.30 eV is the correction for the cell's size, mostly for the ions' polarisation beyond it. The motion and its forces are only those within the cell. By the forces that set off that motion, the phonons' mean energy is 68 meV, and so the Huang–Rhys factor is 13. That makes the band 0.57 eV wide at half its height in the cold, and 0.61 eV at 300 K. The two states' parabolas cross 0.72 eV up, which is the classical barrier to capture without light. Any error in DD-RSH-CAM's gap passes into these energies. Stiff modes rule the phonons' mean energy, so the Huang–Rhys factor is a lower bound. This isn't the light of a transition within Ir's own d or f shells, which wasn't calculated. This hybrid's light, as it's calculated here, wasn't checked against measurement.", "Where Ir has a partly filled d or f shell, its levels are less sure, since its starting structures and spins come from semilocal functionals, and a hybrid too can misplace such a shell.", "In our tests on oxides of Zn, Cd or main-group metals, DD-RSH-CAM's gap was usually wider than the measured one, in nine of them by 0.7 eV on average. So this gap may be too wide, and levels may lie nearer one edge or both than is given.", "The search can miss holes that are trapped on separate anions, and the hybrid was given a further start for them only where its notes say so, on one choice of atoms. So a state with several holes may lie lower than any here, by some tenths of an eV or more, which would move or add levels on the valence band's side."]}, "run_times": ["HSE06 single point, with a search for lower states, in our DFT code (112 atoms): 18 s on one H100.", "HSE06 relaxation, with a search for lower states, in our DFT code (112 atoms): 21 s on one H200.", "HSE06 band edges of the host in our DFT code (28 atoms): 30 s on 16 vCPUs (AMD EPYC).", "HSE06 relaxation of the host's own cell in our DFT code (28 atoms): 87 s on 8 vCPUs (AMD EPYC).", "HSE06 band edges of the host in our DFT code (28 atoms): 61 s on 8 vCPUs (AMD EPYC).", "HSE06 relaxation, with a search for lower states, in our DFT code, 4 runs (112 atoms): 430 to 3,261 s each on 16 vCPUs (AMD EPYC, Intel Xeon).", "DD-RSH-CAM single point, with a search for lower states, in our DFT code, 2 runs (112 atoms): 419 to 1,548 s each on 16 vCPUs (AMD EPYC).", "DD-RSH-CAM relaxation, with a search for lower states, in our DFT code, 6 runs (112 atoms): 544 to 3,442 s each on 16 vCPUs (AMD EPYC, Intel Xeon).", "DD-RSH-CAM band edges of the host in our DFT code (28 atoms): 41 s on 16 vCPUs (AMD EPYC).", "DD-RSH-CAM relaxation of the host's own cell in our DFT code (28 atoms): 169 s on 8 vCPUs (Intel Xeon).", "DD-RSH-CAM band edges of the host in our DFT code (28 atoms): 123 s on 8 vCPUs (AMD EPYC).", "HSE06 single point, with a search for lower states, in our DFT code (112 atoms): 865 s on 16 vCPUs (AMD EPYC).", "HSE06 single point of a reference in our DFT code, 2 runs (1 to 2 atoms): 20 to 22 s each on 8 vCPUs (AMD EPYC).", "r²SCAN single point, with a search for lower states, in our DFT code, 5 runs (112 atoms): 42 to 358 s each on 16 vCPUs (AMD EPYC, Intel Xeon).", "r²SCAN single point of a reference in our DFT code, 2 runs (1 to 2 atoms): 4 to 5 s each on 8 vCPUs (AMD EPYC).", "G₀W₀ of the host in our DFT code (28 atoms): 94 s on 16 vCPUs (Intel Xeon).", "G₀W₀ of a doped supercell in our DFT code (112 atoms): 202 s on 16 vCPUs (Intel Xeon)."]}